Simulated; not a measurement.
{"formula": "AgMoTeO6", "space_group": "P-31c", "property": "magnetic ordering temperature, exchange couplings and magnons", "method": {"name": "r²SCAN linear response, with a classical Monte Carlo", "program": "The DFT code and UppASD 6.0.2", "known_error": "On insulators it came within a fifth of the measured ordering temperature for 10 of 16 in our first test, but within a quarter for only 3 of 11 in a second, where it gave 0.5 to 5 times the measured one."}, "notes": ["These values belong to the calculated collinear order, which may well not be the real one, and another order would have others.", "The spins are turned slightly, with all the electrons free to relax, and the energy is mapped on E = −Σ J e·e over pairs of unit vectors, so a positive J favours parallel spins.", "The response is on a k-mesh of 64 points, with 372 empty bands and a smearing of 0.05 eV.", "The model leaves out anisotropy, which can hold a collinear order against a small gain.", "The Curie–Weiss temperature is much rougher than an ordering temperature, and can have the wrong sign where couplings compete.", "A coupling's neighbours are the number of such pairs that an atom of its first site has, on average.", "With the same couplings, quantum spins S would have mean-field and Curie–Weiss temperatures (S + 1)/S times as large as these classical ones.", "The values leave out spin–orbit coupling.", "The remaining notes are on the crystal's structure and ground state.", "r²SCAN can choose the wrong magnetic order, or give one to a crystal that really has none."], "caution": "Some of these results are doubtful; see the notes after them.", "structure": {"cell": {"a": 5.282, "c": 10.011}, "sites": [["Ag", "2b", 0, 0, 0], ["Mo", "2c", "1/3", "2/3", 0.25], ["Te", "2d", "2/3", "1/3", 0.25], ["O", "12i", 0.0016, 0.391, 0.6415]], "relaxed_in": "r²SCAN", "starting_structure": "a calculated one from the Alexandria database"}, "values": {"neel_temperature_K": null, "mean_field_temperature_K": null, "curie_weiss_temperature_K": -138, "model_keeps_the_order": false, "magnon_bandwidth_meV": null, "mean_spins_with_what_they_induce_μB": {"Mo": 0.79}, "chief_couplings": [{"pair": "Mo–Mo", "distance_Å": 5.28, "neighbours": 4, "spins": "opposed", "J_meV": -6.97}, {"pair": "Mo–Mo", "distance_Å": 5.28, "neighbours": 2, "spins": "parallel", "J_meV": -5.14}, {"pair": "Mo–Mo", "distance_Å": 5.86, "neighbours": 6, "spins": "67% opposed", "J_meV": -0.02}, {"pair": "Mo–Mo", "distance_Å": 9.15, "neighbours": 2, "spins": "parallel", "J_meV": 0.69}, {"pair": "Mo–Mo", "distance_Å": 9.15, "neighbours": 4, "spins": "opposed", "J_meV": 0.04}, {"pair": "Mo–Mo", "distance_Å": 10.56, "neighbours": 2, "spins": "parallel", "J_meV": 0.54}, {"pair": "Mo–Mo", "distance_Å": 10.56, "neighbours": 4, "spins": "parallel", "J_meV": 0.38}]}, "ground_state": {"method": "r²SCAN", "program": "dft", "energy_above_hull_meV_per_atom": 118, "magnetic_order": "antiferromagnetic", "kind_of_order_is_decided_in_this_method": false}, "notes_on_the_results": {"notes": ["In this calculation it is an insulator, with a gap of 0.47 eV. That is judged on a k-mesh, between whose points so narrow a gap may close.", "All of one atom's couplings add up to: Mo +19.9 meV. In such a sum each counts as positive where it favours this order. The model fades them out between 7 and 14 Å, and each sum is of the faded ones, though the chief couplings are given whole. Pairs that the crystal's symmetry relates have different couplings in this order, which no Heisenberg model on a rigid lattice would give. The couplings are therefore averaged, and then add up to: Mo +13.7 meV. In the model, parallel spins lie 25 meV per spin above this order, with the structure held.", "Cooled in UppASD, the model ends in a spiral or canted state, 3.0 meV per spin below this order. That gain is 30.4% of the cooled state's energy. In that state the Mo–Mo pairs at 5.28 Å that are parallel in this order have a mean cosine of −0.50, and the Mo–Mo pairs at 5.28 Å that are opposed in this order have a mean cosine of −0.50. That is for the averaged couplings. With those that were calculated, a small turn lowers this order's energy.", "In a classical Monte Carlo (UppASD) the cooled state orders at 24 K, against 76 K in mean field. Since that state isn't the collinear order that was calculated, neither of its temperatures is given as a value. Couplings from small turns may not hold so far from the calculated order, so they suggest only that turning some spins would lower it. In one direction its order has next to no stiffness, since its layers or chains are hardly coupled or since couplings cancel, and a lone layer or chain of such spins never quite orders. So the Monte Carlo's figure is only an estimate: the temperature at which the order spreads across the finite sample that was simulated, or across one of its layers. Whether and where the real crystal orders would depend on its anisotropy and on quantum fluctuations, which are left out.", "In our tests this response put near neighbours' couplings up to about 4 meV too far in favour of the order that it started from. With couplings as weak as these, that can decide whether the order is stable, and raise its temperature and its magnons' energies and speeds.", "The remaining notes are on the crystal's structure and ground state.", "The magnetic order is undecided, since the states that were compared may fill their orbitals differently.", "In its magnetic order, a distortion shifts atoms by up to 0.02 Å, which is averaged out in the structure that is given.", "Without a U, the gap in r²SCAN of a compound with moments on an open d shell can be several times too narrow."]}, "run_times": {"this_property": ["r²SCAN single point (36 atoms, 45 k-points, spin-polarised, light settings): 12 s on 16 vCPUs (AMD EPYC).", "r²SCAN single point with exchange couplings (36 atoms, 64 k-points, spin-polarised): 22 min on 16 vCPUs (AMD EPYC).", "UppASD, classical Heisenberg Monte Carlo temperature scan with the model's ground state (4 spins and 196 couplings per cell, supercells of some thousands of spins): 49 s on 16 vCPUs (Intel Xeon).", "Together these used 6.3 vCPU-hours."]}}